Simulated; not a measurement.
{"formula": "SrCa3IrO6", "space_group": "C2", "property": "surface energy and band edges", "of": {"face": "(1 1 0)", "terminations": ["Ca, with O at 0.27 Å beneath it as cut", "O, with SrCa at 0.25 Å, O at 0.53 Å and Ca at 1.20 Å beneath it as cut"]}, "method": {"name": "r²SCAN on a slab", "program": "dft"}, "notes": ["The cut breaks 20.5 Ca–O (2.30 to 2.93 Å), 6.8 Sr–O (2.49 to 2.72 Å) and 2.3 Ir–O (2.01 Å) bonds per nm², for the two new faces together.", "The slab's two sides differ, so its energy and stress are their means, and any pair of numbers is in the order of the terminations.", "The slab is bare and stoichiometric. A learned potential (PET-OMat) chose its cut.", "The values leave out spin–orbit coupling.", "The remaining notes are on the crystal's structure and ground state.", "The magnetic orders were compared without spin–orbit coupling, which is strong on Ir, and can change which is lowest.", "r²SCAN can choose the wrong magnetic order, or give one to a crystal that really has none."], "caution": "Some of these results are doubtful; see the notes after them.", "structure": {"cell": {"a": 9.153, "b": 9.657, "c": 6.613, "beta": 90.58}, "sites": [["Sr", "4c", 0.1855, 0, 0.1335], ["Ca", "2a", 0, 0.3285, 0], ["Ca", "2a", 0, 0.6819, 0], ["Ca", "2b", 0, 0.1802, 0.5], ["Ca", "2b", 0, 0.5343, 0.5], ["Ca", "4c", 0.1826, 0.8577, 0.6359], ["Ir", "4c", 0.2469, 0.6812, 0.2536], ["O", "4c", 0.0639, 0.79, 0.3059], ["O", "4c", 0.0719, 0.0693, 0.7936], ["O", "4c", 0.1236, 0.5092, 0.1778], ["O", "4c", 0.1289, 0.3501, 0.6674], ["O", "4c", 0.2429, 0.751, 0.9609], ["O", "4c", 0.2484, 0.1201, 0.4559]], "relaxed_in": "r²SCAN", "starting_structure": "a calculated one from the Materials Project", "slab": {"atoms": 132, "thickness_A": 19.9, "surface_cell": {"a": 6.61, "b": 13.31, "gamma": 90.4}}}, "values": {"mean_surface_energy_J_per_m2": null, "ionisation_energy_eV": null, "electron_affinity_eV": null}, "ground_state": {"method": "r²SCAN", "program": "dft", "energy_above_hull_meV_per_atom": 31, "magnetic_order": "antiferromagnetic", "kind_of_order_is_decided_in_this_method": false}, "notes_on_the_results": {"notes": ["As cut, the slab has an electric field inside, from a polar cut or from charge that passes between its sides, and it wasn't relaxed. Another termination of this face needn't have one. Such a field tilts a slab's levels, and makes its energy depend on its thickness. So its figures are unreliable, and none is given as a value.", "The remaining notes are on the crystal's structure and ground state.", "The ground state's band edges weren't searched for again with spin–orbit coupling, so its gap with that may be too wide.", "Without a U, the gap in r²SCAN of a compound with moments on an open d shell can be several times too narrow."], "on_the_method": {"known_error": "None applies, since it gives no value."}}, "run_times": {"this_property": ["The learned potential PET-OMat, first guess at the structure, which DFT may not use (44 atoms): 10 s on 4 vCPUs (AMD EPYC).", "The learned potential PET-OMat, screening and relaxations of candidate slabs, 5 runs: from 13 s (at most 96 atoms) to 11 min (at most 200 atoms, 9 faces) on 16 vCPUs (AMD EPYC), summing to 20 min.", "r²SCAN single point, 17 runs (spin-polarised): from 48 s (88 atoms, 6 k-points, cell with vacuum) to 46 min (220 atoms, 9 k-points, cell with vacuum) on 16 vCPUs, summing to 2.3 h.", "r²SCAN single point (132 atoms, 54 k-points, spin-polarised, cell with vacuum): 12 min on 32 vCPUs (AMD EPYC).", "r²SCAN relaxation in a fixed cell, 6 runs (spin-polarised, cell with vacuum): from 2.4 min (132 atoms, 4 k-points, 8 steps) to 19 min (220 atoms, 4 k-points, 5 steps) on 16 vCPUs, summing to 47 min.", "r²SCAN single point with band energies, 5 runs (spin-polarised): from 35 s (44 atoms, 16 k-points, bands at 1 k-point) to 22 min (220 atoms, 9 k-points, bands at 14 k-points, cell with vacuum) on 16 vCPUs, summing to 41 min.", "HSE06 single point with band energies (44 atoms, 16 k-points, bands at 2 k-points, spin-polarised): 2.0 min on 32 vCPUs (Intel Xeon).", "HSE06 single point (88 atoms, 6 k-points, spin-polarised, cell with vacuum): 22 min on 16 vCPUs (Intel Xeon).", "HSE06 single point, 2 runs (spin-polarised, cell with vacuum): 5.7 min (88 atoms, 6 k-points) and 20 min (132 atoms, 4 k-points) on 32 vCPUs.", "Together these used 92 vCPU-hours.", "These runs were for 4 cuts of its faces together."]}}